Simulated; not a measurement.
{"property": "capture of carriers at a defect's level", "host": "bixbyite In₂O₃", "formula": "In2O3", "space_group": "Ia-3", "defect": "an interstitial F", "symbol": "F_i", "level": "(+1/0)", "series": ["Capture at the levels of F_i in bixbyite In₂O₃", "Capture at the (+1/0) level of F_i in bixbyite In₂O₃, alone and with a neighbouring defect", "Capture at the (+1/0) level of interstitials in bixbyite In₂O₃", "Capture at the (+1/0) level of interstitial F, in several hosts"], "method": "Every value is calculated by DFT, and not measured, in our plane-wave PAW DFT code. Each is under its method's name: the screened hybrid HSE06; DD-r²SCAN, which is r²SCAN with a share of 1/ε∞ = 0.232 of unscreened exact exchange; the middle-range hybrid HISS; or plain r²SCAN, whose gap is too narrow. The cell has 160 sites, on r²SCAN's lattice, with one mean-value k-point and smooth cutoffs centred on 510 eV (HSE06 and HISS) and 570 eV (DD-r²SCAN and r²SCAN). Each charge's start came from a search of many sites, shapes and spins in r²SCAN and HSE06, on an earlier build. HSE06 relaxed those starts. To find two states that a downhill path joins, one charge's structure is then given the other charge and relaxed. Each method relaxed both states at those spins, and followed each along the line through the minima, with closed shells kept unpolarised. Lower electronic states were searched for at both minima's structures, and not at the other points. The points take a looser SCF tolerance than the default, which moved a test's energy by under 0.2 meV. Where the carrier leaves its orbital on the defect, the difference of the two curves is extended as a straight line. Levels have Kumagai and Oba's correction (Phys. Rev. B 89, 195205), and count from that method's own band edges. The ions beyond the cell are added, as a second vibration that a point charge displaces, to the relaxation energies, Huang–Rhys factors, light, barriers and cross-sections. Cross-sections follow Alkauskas, Yan and Van de Walle (Phys. Rev. B 90, 075202), on each method's anharmonic curves. All take HSE06's electron–phonon coupling with the bands within 26 meV of the edge, uncorrected for the cell's charge, and a point charge's Sommerfeld factor at HSE06's harmonic mean mass. That analysis is by our own code. There is no spin–orbit coupling, dispersion term, vibrational entropy or narrowing of the gap by vibrations.", "lab_check": {"result": "This kind missed most of the marks that were set before it was compared with measurements. Only its levels passed. The figures are HSE06's, mostly for Si, Ge and GaN, and no gate oxide or silicon nitride was checked.", "levels": "Passed in HSE06 and DD-r²SCAN, and missed in the other two. 55 of 57 were found, and missed by 0.13 eV on average (10% of the gap), and by up to 0.67. DD-r²SCAN's missed by 0.13, HISS's by 0.18 and r²SCAN's by 0.28. Differences within a host missed by 0.14 eV, which is 90% of their mean size, though those over 0.2 eV had the right sign in 93% of pairs. The only three in oxides (Ga₂O₃ and ZnO) were all about 0.4 eV too shallow (34 to 71% of their depth). HSE06's gaps of GaN and AlN are 8% too narrow, and the other hybrids' 5 to 16% too wide. Oxides' gaps may be further off.", "relaxation_energies": "Missed. 20 were too large by 0.17 eV on average (53% of the measured mean), as an offset and not a factor, and the other hybrids' were larger still. In GaN about 0.07 eV of that comes from how the measured ones are defined. Changes within a host were good to 28%, and those over 0.1 eV had the right sign in 96% of pairs. Ten phonon energies were 37% too low, largely as they leave out the ions beyond the cell.", "light": "Missed. All 16 energies were too low, by 0.45 eV on average (17%; DD-r²SCAN's missed by 12% and HISS's by 11%) and by up to 1.3 in ZnO, though changes over 0.2 eV within a host all had the right sign. Ten widths in GaN were within 11% on average, but their order was unreliable.", "cross_sections": "Missed badly. 30 of 44 got a value. The 16 that release under three times their relaxation energy were off by a median factor of 10, and by up to 10⁵. The other 14 were off by a median factor of about 6,000, and by up to 10¹⁰ or more, nearly all too low, as were all 7 at attractive centres.", "barriers": "Missed. The cross-sections' own had a value for only 11, which missed by 0.02 eV on average, or as much as their size. Of the 16 classical barriers on the curves, 8 were under 0.1 eV, and the rest were 0.12 to 2.3 eV. So a high barrier or a small cross-section here doesn't show that the real capture is slow."}, "known_error": "A random sample, of 69 levels of 25 defects, was repeated in HSE06 in a cell about twice as large, at one k-point. In gaps over 2 eV the levels moved by 0.3% of the gap on average, the relaxation energies by 1.5% of their mean and the barriers by 5% of theirs. In narrower gaps those were 1.3%, 7% and 27%, the last mostly in a few cases. Cross-sections typically moved under twofold, but at worst by over 10⁵ (in Ge). By the later, fuller set of those repeats, about one in nine distances between the minima, and one in seven Huang–Rhys factors, moved by 10% or more. Searching 26 crossings in all coordinates changed their barriers by about 20% of their mean, and lowered 5 by over 0.1 eV. In a small cell, VASP's HSE06 repeated 172 sums of the two relaxation energies to 0.3% of their mean in the wider gaps, and to 0.5% in the narrower. In one more it ended in another electronic state, and was 55% higher. A barrier that rests on an extended curve is rough. Searching 61 defects again, with three times the random moves, found a lower state at 7 of their 183 stable charges (4%).", "definitions": "Q is the mass-weighted distance along the straight line from the higher charge's minimum (x = 0) to the lower's (x = 1). A charge's relaxation energy is its energy at the other's structure above its own minimum. Its phonon energy is from the cell's curvature along Q about that minimum, and its Huang–Rhys factor counts the phonons in its relaxation. A barrier on the curves is the least classical energy at which the two states meet, with the carrier at its band's edge. Tunnelling or a crossing off the line can make a real activation energy far lower, and a repulsive centre's field adds to it. Marcus's is (released − λ)²/4λ, for the mean relaxation energy λ, where the two are within twofold. A capture is inverted if it releases more than the final charge's relaxation energy. Light's energies are vertical ones, between the level and that band's edge. They're given where they lie in the gap and both charges keep the carrier on the defect, and don't show that it glows. A width is at half height, for a Gaussian. It takes one vibration along the line for all those in the cell, and so is narrower than they would give wherever soft and stiff ones both take part. A cross-section is for direct capture by many phonons alone, into one final structure, and is the coefficient over √(3kT/m), with the density-of-states mass. It leaves out capture through excited or hydrogen-like states, other vibrations, Auger capture and light, so a real one can be far larger. The carrier is taken to be in its band, though many oxides trap holes by themselves. A host's atom between the sites, with an empty site beside it, has sometimes just swung aside by about 1 Å, with its bonds whole. A small v is a vacancy.", "notes_with_values_in_HSE06_unless_they_name_another_method": ["In this host HSE06 traps a hole with no defect, about 0.12 eV from its band's edge. So a defect binds one only by as much as its level is deeper than that.", "Some of these results are doubtful; see the notes after them."], "band_gap_eV": {"HSE06": 2.6, "DD-r²SCAN": 3.52, "HISS": 3.55, "r²SCAN": 1.67}, "level_above_valence_band_eV": {"HSE06": 0.25, "DD-r²SCAN": 0.71, "HISS": 0.62}, "distance_between_the_minima_u½Å": {"HSE06": 2.98, "DD-r²SCAN": 3.22, "HISS": 3.38}, "longest_move_of_an_atom_Å": {"HSE06": 0.18, "DD-r²SCAN": 0.19, "HISS": 0.2}, "part_of_each_relaxation_energy_from_ions_beyond_the_cell_eV": 0.22, "states": [{"charge": 1, "net_spin_μB": 2, "structure_in_HSE06": "One F lies between the sites, with 3 In at 2.13 to 2.52 Å and 5 O at 2.31 to 2.75 Å. Of the host's other atoms, these have drawn apart: O–In from 2.21 to 3.11 Å.", "relaxation_is_a_rough_one_from_an_extended_curve_in": "HSE06, DD-r²SCAN and HISS", "relaxation_energy_eV": {"HSE06": 0.62, "DD-r²SCAN": 0.82, "HISS": 1.09}, "phonon_energy_meV": {"HSE06": 22, "DD-r²SCAN": 24, "HISS": 25}, "Huang_Rhys_factor": {"HSE06": 21.0, "DD-r²SCAN": 28.0, "HISS": 38.0}}, {"charge": 0, "net_spin_μB": 1, "structure_in_HSE06": "One F lies between the sites, with 3 In at 2.12 to 2.62 Å and 4 O at 2.25 to 2.71 Å. Of the host's other atoms, these have drawn apart: O–In from 2.21 to 3.16 Å.", "relaxation_energy_eV": {"HSE06": 0.99, "DD-r²SCAN": 1.16, "HISS": 1.31}, "phonon_energy_meV": {"HSE06": 27, "DD-r²SCAN": 28, "HISS": 29}, "Huang_Rhys_factor": {"HSE06": 31.0, "DD-r²SCAN": 36.0, "HISS": 41.0}}], "electron_capture": {"reaction": "F_i(+1) + e⁻ → F_i(0)", "centre": "attractive", "energy_released_eV": {"HSE06": 2.36, "DD-r²SCAN": 2.81, "HISS": 2.93}, "barrier_rests_on_an_extended_curve_in": "HSE06 and DD-r²SCAN", "Marcus's_barrier_eV": {"HSE06": 0.75, "DD-r²SCAN": 0.83, "HISS": 0.62}, "emitted_light_eV": {"HSE06": 1.37, "DD-r²SCAN": 1.64, "HISS": 1.61}, "its_width_at_0_K_eV": {"HSE06": 0.47, "DD-r²SCAN": 0.5, "HISS": 0.52}, "doubts_on_the_cross_section": "An attractive centre often captures much faster through its hydrogen-like states.", "direct_multiphonon_cross_section_at_300_K_cm²": {"HSE06": 1.2e-19, "DD-r²SCAN": 6.4e-21, "HISS": 1.8e-20}, "its_range_among_the_hybrids_in_decades": 1.3, "in_HSE06": {"coupling_eV_per_u½Å": 0.014, "coupling_taken_at": "F_i(+1)", "Sommerfeld_factor_at_300_K": 7.3, "coefficient_at_300_K_cm³_per_s": 3.1e-12, "cross_section_cm²": {"150 K": 4.7e-21, "450 K": 1.1e-18}, "its_activation_energy_near_300_K_eV": 0.14}}, "hole_capture": {"reaction": "F_i(0) + h⁺ → F_i(+1)", "centre": "neutral", "energy_released_eV": {"HSE06": 0.25, "DD-r²SCAN": 0.71, "HISS": 0.62}, "barrier_rests_on_an_extended_curve_in": "HSE06, DD-r²SCAN and HISS", "barrier_on_the_curves_eV": {"HSE06": 0.08, "DD-r²SCAN": 0.0, "HISS": 0.05}, "Marcus's_barrier_eV": {"HSE06": 0.1, "DD-r²SCAN": 0.02, "HISS": 0.07}, "absorbed_light_that_frees_the_carrier_eV": {"HSE06": 1.23, "DD-r²SCAN": 1.87, "HISS": 1.93}, "doubts_on_the_cross_section": "A value over 8.5e-15 cm² passes what s-wave scattering allows at 300 K, so it only shows that the capture is very fast.", "direct_multiphonon_cross_section_at_300_K_cm²": {"HSE06": 5.2e-16, "DD-r²SCAN": 8.6e-15, "HISS": 1e-15}, "its_range_among_the_hybrids_in_decades": 1.2, "in_HSE06": {"coupling_eV_per_u½Å": 0.012, "coupling_taken_at": "F_i(+1)", "Sommerfeld_factor_at_300_K": 1.0, "coefficient_at_300_K_cm³_per_s": 2.7e-09, "cross_section_cm²": {"150 K": 2.5e-16, "450 K": 7.4e-16}, "its_activation_energy_near_300_K_eV": 0.03}}, "agreement_between_methods": {"the_level_lies": {"in the gap's lower half": "HSE06, DD-r²SCAN and HISS"}, "the_lower_barrier_on_the_curves_is": {"the hole's": "HSE06, DD-r²SCAN and HISS"}, "the_electron's_capture_is": {"inverted": "HSE06, DD-r²SCAN and HISS"}, "the_hole's_capture_is": {"not inverted": "HSE06, DD-r²SCAN and HISS"}, "range_of_λ_among_the_hybrids_as_percent_of_its_mean": 39}, "atoms_in_HSE06": {"orbital_that_takes_the_carrier": "By Löwdin's projections at x = 0.5 and one k-point, which can make like atoms differ, it has 39% on O7 (mostly p), 20% on O8 (mostly p) and 15% on O2 (mostly p), and 31% on the half of the atoms that is furthest from the defect.", "bonds_and_near_distances_that_change_most_Å_from_+1_to_0": ["O7–O8 2.57 → 2.77", "In5–O7 2.326 → 2.205", "O7–In4 2.337 → 2.224", "O2–O7 2.61 → 2.72", "In6–O8 2.275 → 2.175", "O2–In3 2.336 → 2.259", "In7–O8 2.202 → 2.125", "In4–O6 2.220 → 2.291"], "columns": "atom | place at x = 0, in Å from the defect's middle | move to x = 1, in Å | moments at x = 0 and 1, in μB | Bader charges likewise", "nearest_atoms": ["F1 | 0.00 0.00 0.00 | 0.08 0.01 0.09 | 0.07 0.08 | -0.78 -0.78", "In1 | 0.70 1.72 -1.04 | -0.01 -0.01 0.02 | 0.01 0.00 | 2.00 2.00", "In2 | 0.36 -1.40 1.68 | 0.02 -0.01 0.03 | 0.01 0.01 | 2.03 2.03", "O1 | 1.96 0.01 1.23 | 0.04 -0.02 0.05 | 0.82 0.81 | -0.77 -0.78", "O2 | -0.75 0.69 -2.30 | -0.02 0.01 0.14 | 0.15 0.00 | -1.22 -1.30", "In3 | -2.02 -0.93 -1.20 | 0.01 0.02 0.01 | 0.00 0.00 | 2.01 2.00", "O3 | -1.21 -2.22 0.32 | 0.01 0.01 0.01 | 0.00 0.00 | -1.30 -1.30", "O4 | -0.76 2.62 0.18 | 0.01 0.01 0.04 | 0.01 0.00 | -1.30 -1.31", "O5 | -0.65 0.22 2.67 | 0.00 0.00 0.02 | 0.00 0.00 | -1.30 -1.31", "O6 | 2.03 0.23 -1.95 | -0.01 0.00 -0.01 | 0.01 0.00 | -1.30 -1.31", "In4 | 0.56 -0.64 -3.37 | -0.10 0.05 -0.05 | 0.00 0.00 | 1.97 1.97", "In5 | -2.17 1.67 -3.45 | 0.04 -0.08 -0.03 | 0.00 0.00 | 1.97 1.98", "O7 | -1.08 0.15 -4.83 | -0.02 0.01 0.02 | 0.55 0.00 | -0.98 -1.31", "O8 | -0.62 0.24 -7.36 | -0.02 0.01 -0.18 | 0.23 0.00 | -1.20 -1.32", "In6 | -2.08 1.60 -8.45 | 0.02 -0.02 -0.04 | 0.00 0.00 | 1.98 1.98", "In7 | 0.48 -1.31 -8.46 | -0.01 0.02 -0.03 | 0.00 0.00 | 1.97 1.97"]}, "curves_in_HSE06": {"columns": "x | Q in u½Å | the cell's energy in eV above its own minimum, of F_i(+1) | of F_i(0). Brackets mark a point that the curve leaves out, as one charge's electrons are changing their state there or before it, and a dash one that wasn't obtained.", "points": ["-2.11 | -6.28 | 2.603 | –", "-1.56 | -4.65 | 1.405 | –", "-1.04 | -3.10 | 0.610 | (2.235)", "-0.54 | -1.60 | 0.158 | 1.764", "0.00 | 0.00 | 0.000 | 0.765", "0.25 | 0.74 | 0.031 | 0.435", "0.50 | 1.49 | 0.116 | 0.195", "0.75 | 2.23 | 0.235 | 0.049", "1.00 | 2.98 | (0.299) | 0.000", "1.42 | 4.24 | (0.438) | 0.144", "1.86 | 5.54 | (0.881) | 0.607", "2.30 | 6.84 | (1.657) | 1.407", "2.75 | 8.18 | (2.828) | 2.609"]}, "host_crystal": {"primitive_cell_Å": ["5.0785 5.0785 5.0785", "5.0785 -5.0785 -5.0785", "-5.0785 5.0785 -5.0785"], "supercell_matrix": [[-1, 1, 0], [-1, -1, -2], [-1, -2, -1]], "nearest_image_Å": 14.4, "means_over_directions_in_r²SCAN": {"optical_permittivity": 4.31, "static_permittivity": 10.5, "mean_longitudinal_optical_phonon_meV": 70}, "masses_of_one_band_and_valley_in_HSE06": {"electron": {"density_of_states": 0.22, "harmonic_mean": 0.22}, "hole": {"density_of_states": 5.0, "harmonic_mean": 4.4}}}, "notes_on_the_results": {"notes_with_values_in_HSE06_unless_they_name_another_method": ["The search for starts, in HSE06 or r²SCAN, met a state well under its own lowest F_i(+1), at this charge or another, in which the host had rearranged further or another defect had formed. That state wasn't taken as a start.", "In r²SCAN a carrier spread over the cell on relaxing, so there are no values.", "With no defect, this host traps two holes in HSE06 as an O–O bond, and this level is little deeper than that, if at all. "]}, "run_times": ["HSE06 relaxation and search for lower electronic states in our DFT code, 2 runs (161 atoms): 377 to 641 s each on 32 vCPUs (AMD EPYC).", "HSE06 relaxation and search for lower electronic states in our DFT code (161 atoms): 30 s on one H100.", "HSE06 in our DFT code: both charges' relaxations, the points of both curves, and the searches for lower electronic states (161 atoms): 307 s on one H100.", "HSE06 relaxation of the perfect supercell, and band edges in the primitive cell, in our DFT code (160 atoms): 18 s on one H200.", "HSE06 electron–phonon couplings with the band edges in our DFT code (161 atoms): 182 s on one H100.", "DD-r²SCAN in our DFT code: both charges' relaxations, the points of both curves, and the searches for lower electronic states (161 atoms): 448 s on one H100.", "DD-r²SCAN relaxation of the perfect supercell, and band edges in the primitive cell, in our DFT code (160 atoms): 16 s on one H100.", "HISS in our DFT code: both charges' relaxations, the points of both curves, and the searches for lower electronic states (161 atoms): 417 s on one H100.", "HISS relaxation of the perfect supercell, and band edges in the primitive cell, in our DFT code (160 atoms): 38 s on one H200.", "r²SCAN in our DFT code: both charges' relaxations, the points of both curves, and the searches for lower electronic states (161 atoms): 1,419 s on 32 vCPUs (AMD EPYC 9755).", "r²SCAN relaxation of the perfect supercell, and band edges in the primitive cell, in our DFT code (160 atoms): 84 s on 32 vCPUs (Intel Xeon)."]}